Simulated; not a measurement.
{"title": "Condensation, on amorphous SiO₂ with 4.1 OH per nm²: first BCl₃ binds at O–H and loses Cl as HCl; then H₂O replaces the grafted group's Cl with OH, releasing HCl (twice); and in this step the grafted group loses OH as H₂O to another O–H", "sort": "condensation", "process": "Steps of this sort occur in a film's cross-linking during atomic layer deposition. These molecules and this surface are one of many combinations that were calculated for comparison, and need not be a working process.", "equation": "O–H* + O–B(OH)₂* → (O)₂B(OH)* + H₂O", "notation": "A star marks what is bound to the surface. The atoms before a grafted atom count the surface's hydrogens that its ligands have taken, and it may be bonded to more.", "surface": "amorphous SiO₂ with 4.1 OH per nm², carrying the product of O–H* + BCl₃ → O–BCl₂* + HCl, and then of O–BCl₂* + H₂O → O–BCl(OH)* + HCl, and then of O–BCl(OH)* + H₂O → O–B(OH)₂* + HCl. Its B atom is bonded to one O of the face's own", "molecules": ["BCl₃, boron trichloride", "H₂O, water"], "series": [{"series": "on several surfaces: first BCl₃ binds at X–H and loses Cl as HCl; then H₂O replaces the grafted group's Cl with OH, releasing HCl (twice); and in this step the grafted group loses OH as H₂O to another X–H", "what_changes": "the surface", "here": "amorphous SiO₂ with 4.1 OH per nm²"}], "method": {"slab": "The slab was cut from a glass that the learned potential PET-MAD-S 1.6 quenched from the melt, and that r²SCAN+rVV10 relaxed to zero stress. Its lower part is held, and the cut bonds there are capped with H or OH. That potential chose which silanols to condense, and annealed the top, and r²SCAN+rVV10 then chose among several forms. This is one patch of 1.5 nm² of one glass, whose sites differ from each other and from other patches'. It has strained small rings, and hollows about 5 Å deep. The first exchange was kept to silanols with another Si's within 3.2 Å, so that a second is in reach. For this record DFT relaxed all but the 34 held atoms of the slab's 105 (BSi₂₉H₁₃O₆₂), in a periodic cell of 12.05 by 12.04 Å at 91° (1.45 nm²) that is 25 Å high.", "dft": "Plane-wave PAW DFT in our DFT code, with a cutoff of 540 eV (around which the plane waves fade out), the Γ point alone, Gaussian smearing of 0.01 eV and a dipole correction. Each gas is one molecule in a box, at the same cutoff. Structures were converged on r²SCAN+rVV10's own forces, to 0.03 eV/Å unless a doubt says otherwise, by our optimiser, in which a learned potential only chooses the next point. Each energy is then a single point with a search for lower electronic states, magnetic ones included. The values in HSE06-D3(BJ), rev-vdW-DF2, RPBE and ωB97M-V are such single points on r²SCAN+rVV10's structures, and not those methods' own minima or saddles. RPBE has no dispersion term, so can put a state that dispersion binds, as it does a large adsorbed molecule, far too high.", "search": "Paths were searched with the potential PET-MAD (PET-MAD-S 1.6, learned from r²SCAN without spin), with D3(BJ) added. From 6 choices of reacting atoms it relaxed 224 poses with the bonds half made, tried to climb from 32 of them to saddles, and drove the bonds from 20 other starts, and found 52 paths, repeats included. A second learned potential made 189 further searches for saddles. 6 of the lowest paths were then tried in DFT. The record gives one that runs downhill from the gas if there is one, and otherwise the lowest, preferring those without side reactions. Each saddle has a negative curvature in DFT, and was followed down on both sides. A lower path, or another reaction altogether, may exist.", "clusters": "A value “on a cluster” is the slab's in ωB97M-V, plus the named method's less ωB97M-V's on H7BO4Si, which is cut from each structure around the reacting atoms, with H on its 4 cut bonds. A gas is its own cluster. Those runs are our DFT code's, all-electron and scalar-relativistic, with the functionals in x2c-TZVPPall with added diffuse functions, and with no counterpoise correction. CCSD(T) is on restricted Hartree–Fock orbitals, with a frozen core and frozen natural orbitals, in x2c-TZVPPall, and MP2 adds the step to x2c-QZVPPall with diffuse functions, without extrapolating. Whatever the cluster leaves out, such as most of a molecule's binding by dispersion, stays the hybrid's. As a test of the cut, the change from r²SCAN+rVV10 to ωB97M-V in the barrier differs by 0.00 eV between cluster and slab, or 0% of that value.", "zero_point_terms": "They are harmonic, from the vibrations of 9 atoms at and around the reacting bonds, with all the others held. Each is for r²SCAN+rVV10's own states, and needn't suit a method whose value is between others.", "warnings": "The optimiser's points go through the program's interface for dynamics, which can warn of a trajectory's energy whenever the search jumps to an unrelated structure. A real change of electronic state at a given structure shows against its single point, and is then listed as a doubt."}, "known_errors": ["This sort of step hasn't been checked against measurements. Where 17 of our saddles' energies from the gas were set against experiments, mostly for small molecules on silicon and metals, r²SCAN+rVV10 was off by 0.38 eV on average (70% of their mean size), and too low in 16. On the same structures the error was 0.30 eV (55%) in rev-vdW-DF2, 0.28 eV (51%) in RPBE.", "In 97 random steps of this kind, searched with one potential, a second search with twice the tries found a path more than 0.1 eV lower, or one with no barrier, in 16, where barriers averaged 0.9 eV. Three slower ones hadn't ended, and neither search can find a mechanism that wasn't among its routes.", "On our structures, mostly of non-metals, VASP's single points repeated 133 of r²SCAN+rVV10's barriers to 0.008 eV on average (1% of their mean size), and 159 reaction energies to 0.012 eV (1%). A finer k-mesh moved such values by under 0.01 eV on average (under 1%), and by 0.17 eV at most.", "Energies are electronic ones, extrapolated to no smearing, with no zero-point, thermal or entropy terms and no spin–orbit coupling. They hold for this slab and coverage, and the slab's size wasn't varied for this case."], "reacting_bonds": {"site_and_mechanism": "at an OH bonded to one Si, with that group's own hydrogen", "bonds_to_form": ["H96–O101", "B100–O97"], "bonds_to_break": ["O97–H96"], "bonds_free_to_break_or_stay": ["B100–O101"]}, "outcome": "One saddle was found on the path.", "values": [{"quantity": "barrier", "definition": "The energy of the saddle less that of the surface before the step.", "eV": {"r²SCAN+rVV10": 0.75, "CCSD(T) on a cluster": 0.88, "HSE06-D3(BJ)": 0.73, "rev-vdW-DF2": 0.68, "RPBE": 0.8, "ωB97M-V": 0.85}, "agreement": "The slab's 4 methods with dispersion span 0.17 eV, or 23% of r²SCAN+rVV10's value.", "zero_point_term_to_add_eV": {"r²SCAN+rVV10": -0.1}}, {"quantity": "reverse barrier", "definition": "The energy of the saddle less that of the path's end.", "eV": {"r²SCAN+rVV10": 0.9, "CCSD(T) on a cluster": 1.0, "HSE06-D3(BJ)": 0.91, "rev-vdW-DF2": 0.86, "RPBE": 0.95, "ωB97M-V": 0.98}, "agreement": "The slab's 4 methods with dispersion span 0.12 eV, or 13% of r²SCAN+rVV10's value.", "zero_point_term_to_add_eV": {"r²SCAN+rVV10": -0.11}}, {"quantity": "reaction energy", "definition": "The energy of the products apart less that of the surface before the step. It's negative where the step releases energy. The surface after was relaxed from this path's end, and may not be in its lowest form.", "eV": {"r²SCAN+rVV10": 0.32, "CCSD(T) on a cluster": 0.3, "HSE06-D3(BJ)": 0.21, "rev-vdW-DF2": 0.2, "RPBE": -0.15, "ωB97M-V": 0.29}, "agreement": "The slab's 4 methods with dispersion agree on the sign, and span 0.12 eV, or 38% of r²SCAN+rVV10's value. RPBE, without dispersion, has the opposite sign to r²SCAN+rVV10.", "zero_point_term_to_add_eV": {"r²SCAN+rVV10": -0.1}}, {"quantity": "reaction energy to the lowest product found", "definition": "The same equation's energy, to the lowest product of a separate search over sites and conformers, which a learned potential proposed and DFT relaxed. No path to that product was calculated. This case's series take this value. Its route or site, before it relaxed: at an OH bonded to one Si, with that group's own hydrogen. In it O98 is bonded to B100 and Si79; B100 is bonded to O104, O98 and O95.", "eV": {"r²SCAN+rVV10": 0.15, "HSE06-D3(BJ)": 0.07, "rev-vdW-DF2": 0.05, "RPBE": -0.15, "ωB97M-V": 0.14}, "agreement": "The slab's 4 methods with dispersion agree on the sign, and span 0.10 eV, or 67% of r²SCAN+rVV10's value. RPBE, without dispersion, has the opposite sign to r²SCAN+rVV10."}, {"quantity": "reaction energy before anything leaves", "definition": "The energy of the path's end less that of the surface before the step.", "eV": {"r²SCAN+rVV10": -0.15, "CCSD(T) on a cluster": -0.12, "HSE06-D3(BJ)": -0.18, "rev-vdW-DF2": -0.18, "RPBE": -0.15, "ωB97M-V": -0.13}, "agreement": "The slab's 4 methods with dispersion agree on the sign, and span 0.05 eV, or 33% of r²SCAN+rVV10's value. RPBE, without dispersion, has the same sign as r²SCAN+rVV10.", "zero_point_term_to_add_eV": {"r²SCAN+rVV10": 0.01}}, {"quantity": "desorption energy of what leaves", "definition": "The energy of the products apart less that of the path's end. It includes the surface's relaxation afterwards, and no barrier to it was searched for.", "eV": {"r²SCAN+rVV10": 0.47, "CCSD(T) on a cluster": 0.41, "HSE06-D3(BJ)": 0.39, "rev-vdW-DF2": 0.38, "RPBE": 0.0, "ωB97M-V": 0.43}, "agreement": "The slab's 4 methods with dispersion agree on the sign, and span 0.09 eV, or 19% of r²SCAN+rVV10's value.", "zero_point_term_to_add_eV": {"r²SCAN+rVV10": -0.12}}], "rate_constants": {"about": "log₁₀ of rates in s⁻¹ over one saddle at one site, by harmonic transition-state theory. Each takes its method's energies, and r²SCAN+rVV10's quantum vibrations of the atoms that the zero-point terms cover, with those under 50 cm⁻¹ raised to that. The spread is that of the methods with dispersion. It isn't the whole error, since tunnelling, other paths, anharmonic motion and the other atoms' entropy are left out. None is given where a barrier is too low for the theory, or from a molecule that the method binds by under 3kT. They haven't been checked against measurements, and aren't rates of growth or etching.", "tables": [{"of": "From the surface before the step over the saddle.", "rates": [{"celsius": 100, "log10_per_second": {"r²SCAN+rVV10": 3.4, "CCSD(T) on a cluster": 1.6, "HSE06-D3(BJ)": 3.7, "rev-vdW-DF2": 4.3, "RPBE": 2.7, "ωB97M-V": 2.1}, "spread_in_decades": 2.7}, {"celsius": 200, "log10_per_second": {"r²SCAN+rVV10": 5.3, "CCSD(T) on a cluster": 3.8, "HSE06-D3(BJ)": 5.5, "rev-vdW-DF2": 6.0, "RPBE": 4.7, "ωB97M-V": 4.2}, "spread_in_decades": 2.2}, {"celsius": 300, "log10_per_second": {"r²SCAN+rVV10": 6.4, "CCSD(T) on a cluster": 5.3, "HSE06-D3(BJ)": 6.6, "rev-vdW-DF2": 7.0, "RPBE": 6.0, "ωB97M-V": 5.6}, "spread_in_decades": 1.7}, {"celsius": 400, "log10_per_second": {"r²SCAN+rVV10": 7.3, "CCSD(T) on a cluster": 6.3, "HSE06-D3(BJ)": 7.4, "rev-vdW-DF2": 7.8, "RPBE": 6.9, "ωB97M-V": 6.5}, "spread_in_decades": 1.5}]}, {"of": "Backwards from the path's end over the saddle. The molecule can desorb instead, so this doesn't rank gases by how readily they react.", "rates": [{"celsius": 100, "log10_per_second": {"r²SCAN+rVV10": 1.7, "CCSD(T) on a cluster": 0.4, "HSE06-D3(BJ)": 1.6, "rev-vdW-DF2": 2.3, "RPBE": null, "ωB97M-V": 0.7}, "spread_in_decades": 1.9}, {"celsius": 200, "log10_per_second": {"r²SCAN+rVV10": 4.0, "CCSD(T) on a cluster": 3.0, "HSE06-D3(BJ)": 3.9, "rev-vdW-DF2": 4.4, "RPBE": null, "ωB97M-V": 3.2}, "spread_in_decades": 1.4}, {"celsius": 300, "log10_per_second": {"r²SCAN+rVV10": 5.5, "CCSD(T) on a cluster": 4.6, "HSE06-D3(BJ)": 5.4, "rev-vdW-DF2": 5.8, "RPBE": null, "ωB97M-V": 4.8}, "spread_in_decades": 1.2}, {"celsius": 400, "log10_per_second": {"r²SCAN+rVV10": 6.5, "CCSD(T) on a cluster": 5.8, "HSE06-D3(BJ)": 6.5, "rev-vdW-DF2": 6.8, "RPBE": null, "ωB97M-V": 5.9}, "spread_in_decades": 1.0}]}]}, "states": {"about": "All of these are r²SCAN+rVV10's, unless a key names another method. An atom's number is its place in the cell, and a bonded neighbour is any atom within about 1.3 times the sum of the covalent radii, which at a saddle can be a mere contact. Energies count from the surface before the step, with any arriving gas far away. An imaginary wavenumber is from DFT's curvature along a direction that the optimiser's model gave, so its size is a lower limit. Stiff vibrations are the harmonic ones above 1300 cm⁻¹, of the atoms around the reacting bonds alone. A slab's gap and edges are those of the whole thin slab at its k-points, surface states and underside included, so they aren't the material's own. Where a molecule has no bound empty level, its LUMO is a state of its box. The dipole is the whole cell's, and is positive where its positive end is on top.", "in_order": [{"state": "the surface before the step", "is": "a minimum", "energy_eV": 0.0, "lengths_Å": {"H96–O101": 3.12, "B100–O97": 2.34, "O97–H96": 0.96, "B100–O101": 1.36}, "stiff_vibrations_per_cm": [1369, 1434, 3748, 3824, 3871], "bonded_neighbours_Å": {"H96": "O97 0.96", "O97": "H96 0.96, Si74 1.63", "B100": "O101 1.36, O95 1.38, O104 1.39", "O101": "H103 0.97, B100 1.36"}, "bader_charges_e": {"H96": 0.62, "O97": -1.43, "B100": 2.44, "O101": -1.43}, "gap_eV": {"r²SCAN+rVV10": 6.43, "HSE06-D3(BJ)": 7.57}, "band_edges_from_the_vacuum_eV": {"r²SCAN+rVV10": {"highest_filled": -8.04, "lowest_empty": -1.6}, "HSE06-D3(BJ)": {"highest_filled": -8.98, "lowest_empty": -1.41}}, "dipole_e_Å": -0.24}, {"state": "the path's start", "is": "a minimum", "energy_eV": 0.0, "lengths_Å": {"H96–O101": 3.12, "B100–O97": 2.34, "O97–H96": 0.96, "B100–O101": 1.36}}, {"state": "the saddle", "is": "a saddle", "energy_eV": 0.75, "lengths_Å": {"H96–O101": 1.28, "B100–O97": 1.6, "O97–H96": 1.17, "B100–O101": 1.52}, "angles_deg": {"O97–H96–O101": 124, "B100–O101–H96": 74, "H96–O97–B100": 73, "O101–B100–O97": 88}, "imaginary_wavenumber_per_cm": 1229, "stiff_vibrations_per_cm": [1315, 1989, 3608, 3855], "bonded_neighbours_Å": {"H96": "O97 1.17", "O97": "H96 1.17, B100 1.60, Si74 1.63", "B100": "O95 1.40, O104 1.41, O101 1.52, O97 1.60", "O101": "H103 0.97, B100 1.52"}, "bader_charges_e": {"H96": 0.65, "O97": -1.56, "B100": 2.44, "O101": -1.36}, "gap_eV": {"r²SCAN+rVV10": 6.36, "HSE06-D3(BJ)": 7.48}, "dipole_e_Å": -0.26}, {"state": "the path's end", "is": "a minimum", "energy_eV": -0.15, "lengths_Å": {"H96–O101": 0.97, "B100–O97": 1.42, "O97–H96": 2.32, "B100–O101": 1.76}, "stiff_vibrations_per_cm": [1651, 3359, 3797, 3864], "bonded_neighbours_Å": {"H96": "O101 0.97", "O97": "B100 1.42, Si74 1.61", "B100": "O95 1.40, O104 1.41, O97 1.42, O101 1.76", "O101": "H96 0.97, H103 0.99, B100 1.76"}, "bader_charges_e": {"H96": 0.62, "O97": -1.67, "B100": 2.46, "O101": -1.23}, "gap_eV": {"r²SCAN+rVV10": 6.34, "HSE06-D3(BJ)": 7.44}, "dipole_e_Å": -0.13}, {"state": "the surface after the step", "is": "a minimum", "lengths_Å": {"B100–O97": 1.37}, "stiff_vibrations_per_cm": [1362, 1484, 3835], "bonded_neighbours_Å": {"O97": "B100 1.37, Si74 1.61", "B100": "O95 1.34, O97 1.37, O104 1.37"}, "bader_charges_e": {"O97": -1.66, "B100": 2.45}, "gap_eV": {"r²SCAN+rVV10": 6.34, "HSE06-D3(BJ)": 7.48}, "band_edges_from_the_vacuum_eV": {"r²SCAN+rVV10": {"highest_filled": -8.08, "lowest_empty": -1.73}, "HSE06-D3(BJ)": {"highest_filled": -9.02, "lowest_empty": -1.54}}, "dipole_e_Å": -0.33}, {"state": "the leaving gas", "is": "a molecule of H₂O", "lengths_Å": {"H96–O101": 0.96}, "stiff_vibrations_per_cm": [1642, 3811, 3913], "bonded_neighbours_Å": {"H96": "O101 0.96", "O101": "H96 0.96, H103 0.96"}, "bader_charges_e": {"H96": 0.57, "O101": -1.14}, "homo_lumo_gap_eV": {"r²SCAN+rVV10": 7.22, "HSE06-D3(BJ)": 7.97}}]}, "structures": {"about": "Positions in Å of the reacting groups and the atoms that hold them, with the vacuum along +z. The slab is periodic in its plane, so two bonded atoms may be printed a cell apart. The minima and saddles are r²SCAN+rVV10's.", "the path's start": "Si74 7.31 1.85 14.82; O95 8.70 4.66 15.27; H96 6.61 2.36 16.86; O97 7.10 2.77 16.14; B100 8.79 4.32 16.61; O101 8.17 4.96 17.63; H103 7.54 5.63 17.32; O104 9.79 3.40 16.92", "the saddle": "Si74 7.38 1.81 14.81; O95 8.66 4.59 15.18; H96 6.86 3.52 16.79; O97 7.44 2.71 16.16; B100 8.45 3.93 16.39; O101 7.41 4.54 17.32; H103 7.09 5.40 16.99; O104 9.66 3.53 17.00", "the path's end": "Si74 7.43 1.82 14.87; O95 8.45 4.69 15.23; H96 6.12 4.41 17.12; O97 7.44 2.75 16.18; B100 8.17 3.94 16.38; O101 6.96 4.88 17.24; H103 6.86 5.76 16.80; O104 9.29 3.90 17.24"}, "run_times": ["search for the lowest product with the learned potential PET-MAD and D3(BJ), 4 runs (105 to 107 atoms): 542 to 603 s each on 16 vCPUs (AMD EPYC).", "first guesses at the step's saddles with the learned potential PET-MAD and D3(BJ), 4 runs (105 to 107 atoms): 458 to 639 s each on 16 vCPUs (AMD EPYC).", "relaxations with a learned potential, and not DFT, 4 runs (102 to 105 atoms): 16 to 45 s each on one shared H100.", "checks of the proposed structures with the learned potential PET-MAD and D3(BJ), 4 runs (105 to 106 atoms): 42 to 116 s each on 8 vCPUs (AMD EPYC, Intel Xeon).", "r²SCAN+rVV10 relaxation in our DFT code, with the learned potential PET-MAD choosing the steps, 20 runs (101 to 105 atoms): 35 to 167 s each on 16 vCPUs (AMD EPYC, Intel Xeon).", "r²SCAN+rVV10 single point in our DFT code, with a search for lower electronic states, 23 runs (101 to 105 atoms): 40 to 160 s each on 16 vCPUs (AMD EPYC, AMD EPYC 9755, Intel Xeon).", "r²SCAN+rVV10 relaxation of a molecule in our DFT code, with the learned potential PET-MAD choosing the steps, 3 runs (3 to 4 atoms): 12 to 17 s each on 8 vCPUs (AMD EPYC).", "r²SCAN+rVV10 single point of a molecule in our DFT code, with a search for lower electronic states, 3 runs (3 to 4 atoms): 15 to 20 s each on 8 vCPUs (AMD EPYC, AMD EPYC 9755).", "search for the step's paths with the learned potential PET-MAD and D3(BJ) (105 atoms): 1,960 s on 16 vCPUs (AMD EPYC).", "searches for saddles and their ends with a learned potential, and not DFT, 3 runs (105 atoms): 42 to 147 s each on one shared H100.", "turning groups about their bonds, with no energies: 2 s on 4 vCPUs (Intel Xeon).", "r²SCAN+rVV10 search for saddles and their ends in our DFT code, with the learned potential PET-MAD choosing the steps (105 atoms): 616 s on 16 vCPUs (AMD EPYC).", "rev-vdW-DF2 single point in our DFT code, with a search for lower electronic states, 2 runs (102 to 105 atoms): 47 to 54 s each on 16 vCPUs (AMD EPYC, Intel Xeon).", "RPBE single point in our DFT code, with a search for lower electronic states, 2 runs (102 to 105 atoms): 21 to 22 s each on 16 vCPUs (AMD EPYC).", "HSE06-D3(BJ) single point in our DFT code, with a search for lower electronic states, 2 runs (102 to 105 atoms): 18 s each on one H100.", "ωB97M-V single point in our DFT code, with a search for lower electronic states, 2 runs (102 to 105 atoms): 29 to 30 s each on one H100.", "rev-vdW-DF2 single point of a molecule in our DFT code, with a search for lower electronic states (3 atoms): 14 s on 8 vCPUs (AMD EPYC).", "RPBE single point of a molecule in our DFT code, with a search for lower electronic states (3 atoms): 9 s on 8 vCPUs (AMD EPYC).", "HSE06-D3(BJ) single point of a molecule in our DFT code, with a search for lower electronic states (3 atoms): 16 s on 8 vCPUs (AMD EPYC).", "ωB97M-V single point of a molecule in our DFT code, with a search for lower electronic states (3 atoms): 43 s on 8 vCPUs (AMD EPYC).", "rev-vdW-DF2 single points on 3 structures in our DFT code, with a search for lower electronic states (105 atoms): 97 s on 16 vCPUs (AMD EPYC).", "RPBE single points on 3 structures in our DFT code, with a search for lower electronic states (105 atoms): 61 s on 16 vCPUs (AMD EPYC).", "HSE06-D3(BJ) single points on 3 structures in our DFT code, with a search for lower electronic states (105 atoms): 50 s on one H100.", "ωB97M-V single points on 3 structures in our DFT code, with a search for lower electronic states (105 atoms): 86 s on one H100.", "r²SCAN+rVV10 force constants by finite differences in our DFT code, 4 runs (102 to 105 atoms): 215 to 989 s each on 16 vCPUs (AMD EPYC, Intel Xeon).", "r²SCAN+rVV10 force constants by finite differences in our DFT code (3 atoms): 44 s on 8 vCPUs (AMD EPYC).", "single points of a molecule or a capped cluster in HSE06-D3(BJ), ωB97M-V, r²SCAN+rVV10, in a triple-zeta basis, in our DFT code, 5 runs (3 to 13 atoms): 3 to 7 s each on 8 vCPUs (AMD EPYC).", "CCSD(T) of a molecule or a capped cluster in a triple-zeta basis, with MP2 in a quadruple-zeta one, in our DFT code, 3 runs (13 atoms): 19 to 34 s each on 16 vCPUs (AMD EPYC, Intel Xeon).", "CCSD(T) of a molecule or a capped cluster in a triple-zeta basis, with MP2 in a quadruple-zeta one, in our DFT code, 2 runs (3 to 10 atoms): 3 to 27 s each on 8 vCPUs (AMD EPYC)."]}